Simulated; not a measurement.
{"formula": "Ta2O5", "space_group": "C2/c", "property": "a dopant's or impurity's charge states, levels and formation energy", "of": {"defect": "Ce on Ta's site"}, "series": ["Guests on Ta's site in Ta2O5 (C2/c)", "Ce on Ta's site in different crystals"], "results": {"r²SCAN": {"method": {"name": "r²SCAN supercell at one k-point, searched from several starting structures in PBEsol, corrected for its size, and set against HSE06's band edges, with the energies of the states that are stable or nearly so from a larger supercell of 168 atoms", "program": "VASP 6.6.1 for the supercells and the alignment of the band edges, and our DFT code for the host's permittivities, gap in HSE06 and competing phases, with our own scripts for the search, the relaxations and the size correction", "known_error": "Levels of a 4f shell weren't checked against measurement. In r²SCAN, Eu's lay 1.1 and 2.9 eV nearer the valence band, in two crystals, than an empirical model of spectra puts them. Formation energies were checked only for 8 interstitial 3d metals in Si, and were 0.43 eV (16%) from measured ones on average, and mostly too low.", "formation_energies": "They are VASP's, all raised by 0.07 eV, which is our DFT code's difference from it on single points at a charge of −1, each with its own elements. That is because VASP's PAW files here are lighter."}, "values": {"host_band_gap_in_HSE06_eV": 4.74, "stable_charges": [1, -1, -2], "transition_levels": [{"charges": "+1/-1", "above_valence_band_eV": 0.9, "below_conduction_band_eV": 3.84}, {"charges": "-1/-2", "above_valence_band_eV": 3.85, "below_conduction_band_eV": 0.89}], "formation_energy_with_fermi_level_at_valence_band_top_eV": {"+1": 2.35, "-1": 4.15, "-2": 8.01, "-3": 13.24}, "formation_energy_with_fermi_level_in_mid_gap_eV": 1.78, "growth_for_these_energies": {"favours_the_defect": "most", "chemical_potentials_from_elements_at_0_K_eV": {"Ce": -9.16, "Ta": -8.07}, "in_equilibrium_with": ["O₂ gas at 1000 K and 1 bar", "solid CeTa₇O₁₉ from the Materials Project"]}, "unpaired_electrons": {"+1": 0, "-1": 0, "-2": 1}, "further_charges_may_be_stable": true}, "bader_charges": {"method": "Bader's partition of r²SCAN's density in our DFT code, on VASP's structures and spins, in units of e. They are usually much smaller than formal charges.", "by_the_cell's_charge": {"+1": {"guest": 2.45, "atom_that_it_replaces": 3.05, "nearest_neighbours": [{"element": "O", "count": 6, "mean_charge": -1.01, "in_the_perfect_crystal": -1.23}]}, "−1": {"atom_that_it_replaces": 3.05, "nearest_neighbours": [{"element": "O", "count": 6, "mean_charge": -1.2, "in_the_perfect_crystal": -1.23}]}, "−2": {"guest": 2.24, "atom_that_it_replaces": 3.05, "nearest_neighbours": [{"element": "O", "count": 6, "mean_charge": -1.22, "in_the_perfect_crystal": -1.23}]}}}, "second_code": {"method": "Our DFT code repeated the stable states in r²SCAN as single points on VASP's structures and spins, with its own PAW files and its own energies of the elements. It then searched each for a lower electronic state, with the spin free and the atoms held. The structures, the band edges, any change in a larger supercell and any hydrogen-like estimate are taken from the first calculation, so those aren't checked.", "levels_above_valence_band": {"(+1/−1)": {"VASP_eV": 0.9, "dft_eV": 0.92, "difference_as_percent_of_the_gap": 0.3}, "(−1/−2)": {"VASP_eV": 3.85, "dft_eV": 3.85, "difference_as_percent_of_the_gap": 0.0}}, "formation_energy_from_the_elements_in_mid_gap": {"VASP_eV": 0.62, "dft_eV": 0.69, "difference_as_percent": 11.3}, "search_by_charge": {"+1": "It found no state more than 0.05 eV lower.", "−1": "It found no state more than 0.05 eV lower.", "−2": "It found no state more than 0.05 eV lower."}}, "g0w0": {"method": "Our DFT code ran G₀W₀ from r²SCAN, without spin–orbit coupling, on the host's own cell, with a k-mesh of 3×3×3, and on the defect's closed shells, with the supercell's 70 sites and one k-point. A closed shell's quasiparticle gives the level with the atoms held, and our own code corrects that for the cell's size, taking its charge as a point. VASP's energy of the relaxation that follows is added where an electron leaves, and subtracted where one arrives. A level that takes several electrons at once is the mean of its steps. These levels weren't converged in the cell's size or checked against measurements, and a d or f level can depend strongly on the functional from which G₀W₀ starts.", "host's_gap_eV": 4.9, "levels": {"(−1/−2)": {"r²SCAN's_level_as_percent_of_HSE06's_gap": 81, "G₀W₀'s_level_above_its_valence_band_eV": 3.97, "as_percent_of_its_gap": 81, "steps": [{"from_charge": -1, "to_charge": -2, "G₀W₀'s_level_with_the_atoms_held_eV": 4.56, "r²SCAN's_relaxation_energy_eV": 0.64, "change_in_a_larger_supercell_eV": 0.04}]}}}}, "HSE06": {"method": {"name": "HSE06 supercell at one k-point, with the atoms relaxed from where r²SCAN left them after a search in PBEsol, and corrected for its size, with r²SCAN's changes of energy in a larger supercell of 168 atoms", "program": "Our DFT code, after the semilocal runs in VASP 6.6.1, with our own scripts for the search, the relaxations and the size correction", "known_error": "Levels of a 4f shell weren't checked against measurement. In r²SCAN, Eu's lay 1.1 and 2.9 eV nearer the valence band, in two crystals, than an empirical model of spectra puts them."}, "values": {"host_band_gap_eV": 4.75, "stable_charges": [1, -1, -2], "transition_levels": [{"charges": "+1/-1", "above_valence_band_eV": 1.02, "below_conduction_band_eV": 3.73}, {"charges": "-1/-2", "above_valence_band_eV": 3.7, "below_conduction_band_eV": 1.05}], "further_charges_may_be_stable": true}}, "DD-RSH-CAM": {"method": {"name": "DD-RSH-CAM supercell at one k-point, with the atoms relaxed from where r²SCAN left them after a search in PBEsol, and corrected for its size, with r²SCAN's changes of energy in a larger supercell of 168 atoms", "program": "Our DFT code, after the semilocal runs in VASP 6.6.1, with our own scripts for the search, the relaxations and the size correction", "known_error": "Levels of a 4f shell weren't checked against measurement. In r²SCAN, Eu's lay 1.1 and 2.9 eV nearer the valence band, in two crystals, than an empirical model of spectra puts them."}, "values": {"host_band_gap_eV": 5.64, "stable_charges": [1, -1, -2], "further_charges_may_be_stable": true, "transition_levels": [{"charges": "+1/-1", "above_valence_band_eV": 1.67, "below_conduction_band_eV": 3.97}, {"charges": "-1/-2", "above_valence_band_eV": 4.42, "below_conduction_band_eV": 1.23}]}}}, "formation_energy_from_the_elements_in_mid_gap": {"about": "The guest comes from its element at 0 K, and any atom that it replaces returns to its own, so no compound limits their chemical potentials. The Fermi level is in the middle of HSE06's gap, and each method has its own lowest charge there. The elements have r²SCAN's structures and magnetic orders in each method, but for weak moments and moves worth under 0.05 eV, and any change that r²SCAN found in a larger supercell is added in each. Unless it's noted otherwise, the r²SCAN and rev-vdW-DF2 values are VASP's, shifted by our DFT code's difference from it on single points in r²SCAN. The HSE06 value comes from the same code and supercells as its levels, with no dispersion forces. The rev-vdW-DF2 value comes from single points in VASP on r²SCAN's structures and spins, at each charge within 0.5 eV of the lowest in r²SCAN. HSE06's and rev-vdW-DF2's formation energies haven't been checked against measurements. HSE06's value rests on elemental Ce and Ta, and a hybrid is poorly suited to a metal with partly filled d bands.", "r²SCAN": {"program": "VASP, shifted towards our DFT code", "charge": -1, "energy_eV": 0.69}, "HSE06": {"program": "our DFT code", "charge": -1, "energy_eV": 0.17, "by_charge_with_fermi_level_at_valence_band_top_eV": {"+1": 0.51, "−1": 2.54, "−2": 6.24}}, "rev-vdW-DF2": {"program": "VASP, shifted towards our DFT code", "charge": -1, "energy_eV": 0.68}, "agreement": {"on_the_sign": "they agree", "spread_eV": 0.52, "spread_as_percent_of_the_mean_size": 101}}, "explaining_quantities": {"about": "These are for the first supercell, and the charges that came out stable, except those whose energy is only an estimate. Each functional relaxes from the last one's structure, and stops once it's predicted to gain under 8 meV more (16 in r²SCAN, after its first step), so distances may be a few hundredths of an Å off its own minimum, or still the last one's. One k-point can split bonds that should be equal, by as much as 6% for a soft centre in a narrow gap, and so a splitting of that size doesn't show a real distortion. A guest's move off its site may be false too. Orbitals are Kohn–Sham ones at the supercell's one k-point, which misses the band edges, and count from that functional's own valence-band top with no correction for the cell's charge, so they aren't transition levels. The nearest atoms needn't all be bonded.", "host_band_edges_on_r²SCAN's_structure_with_the_mean_potentials_aligned": {"r²SCAN": {"valence_band_top_eV": 0.0, "conduction_band_bottom_eV": 3.63}, "HSE06": {"valence_band_top_eV": -0.72, "conduction_band_bottom_eV": 4.02}}, "host_static_permittivity_in_r²SCAN_principal_values": [20.1, 29.1, 47.3], "r²SCAN": {"moments_and_shares": "within VASP's atomic spheres", "nearest_atoms_of_the_replaced_atom_Å": {"O": [1.84, 1.91, 1.99, 1.99, 2.13, 2.16]}, "by_charge": {"+1": {"nearest_atoms_Å": {"O": [2.07, 2.08, 2.15, 2.33, 2.39, 2.48]}, "guest_off_its_site_Å": 0.42, "largest_move_of_a_host_atom_Å": 0.77, "the_cell's_moment_μB": 0, "highest_filled_orbital": {"eV": 0.01, "percent_on_the_guest": 4}, "lowest_empty_orbital": {"eV": 2.3, "percent_on_the_guest": 99}}, "-1": {"no_atom_moved_in_this_functional": true, "nearest_atoms_Å": {"O": [2.06, 2.14, 2.17, 2.21, 2.34, 2.36]}, "guest_off_its_site_Å": 0.11, "largest_move_of_a_host_atom_Å": 0.35, "the_cell's_moment_μB": 0, "highest_filled_orbital": {"eV": -0.03, "percent_on_the_guest": 3}, "lowest_empty_orbital": {"eV": 2.51, "percent_on_the_guest": 100}}, "-2": {"nearest_atoms_Å": {"O": [2.15, 2.2, 2.24, 2.27, 2.42, 2.45]}, "guest_off_its_site_Å": 0.17, "largest_move_of_a_host_atom_Å": 0.47, "the_cell's_moment_μB": 1, "moment_on_the_guest_μB": 0.82, "highest_filled_orbital": {"eV": 3.65, "percent_on_the_guest": 86}, "lowest_empty_orbital": {"eV": 3.72, "percent_on_the_guest": 16}}}}, "HSE06": {"moments_and_shares": "Hirshfeld's and Voronoi's, in our DFT code", "nearest_atoms_of_the_replaced_atom_Å": {"O": [1.83, 1.91, 1.98, 1.99, 2.12, 2.15]}, "by_charge": {"+1": {"nearest_atoms_Å": {"O": [2.05, 2.13, 2.3, 2.38]}, "guest_off_its_site_Å": 0.41, "largest_move_of_a_host_atom_Å": 0.77, "the_cell's_moment_μB": 0, "highest_filled_orbital": {"eV": 0.01, "percent_on_the_guest": 2}, "lowest_empty_orbital": {"eV": 4.25, "percent_on_the_guest": 88}}, "-1": {"nearest_atoms_Å": {"O": [2.12, 2.17, 2.22, 2.34, 2.36]}, "guest_off_its_site_Å": 0.13, "largest_move_of_a_host_atom_Å": 0.35, "the_cell's_moment_μB": 0, "highest_filled_orbital": {"eV": -0.08, "percent_on_the_guest": 2}, "lowest_empty_orbital": {"eV": 4.38, "percent_on_the_guest": 95}}, "-2": {"nearest_atoms_Å": {"O": [2.17, 2.21, 2.26, 2.3, 2.43, 2.49]}, "guest_off_its_site_Å": 0.2, "largest_move_of_a_host_atom_Å": 0.52, "the_cell's_moment_μB": 1, "moment_on_the_guest_μB": 1.0, "highest_filled_orbital": {"eV": 3.29, "percent_on_the_guest": 97}, "lowest_empty_orbital": {"eV": 4.88, "percent_on_the_guest": 0}}}}, "DD-RSH-CAM": {"moments_and_shares": "Hirshfeld's and Voronoi's, in our DFT code", "nearest_atoms_of_the_replaced_atom_Å": {"O": [1.82, 1.9, 1.98, 1.99, 2.12, 2.14]}, "by_charge": {"+1": {"nearest_atoms_Å": {"O": [2.12, 2.29, 2.37, 2.45]}, "guest_off_its_site_Å": 0.41, "largest_move_of_a_host_atom_Å": 0.76, "the_cell's_moment_μB": 0, "highest_filled_orbital": {"eV": -0.02, "percent_on_the_guest": 2}, "lowest_empty_orbital": {"eV": 5.75, "percent_on_the_guest": 2}}, "-1": {"nearest_atoms_Å": {"O": [2.03, 2.12, 2.16, 2.21, 2.34, 2.37]}, "guest_off_its_site_Å": 0.13, "largest_move_of_a_host_atom_Å": 0.35, "the_cell's_moment_μB": 0, "highest_filled_orbital": {"eV": -0.1, "percent_on_the_guest": 1}, "lowest_empty_orbital": {"eV": 5.77, "percent_on_the_guest": 2}}, "-2": {"nearest_atoms_Å": {"O": [2.17, 2.21, 2.26, 2.3, 2.44, 2.52]}, "guest_off_its_site_Å": 0.22, "largest_move_of_a_host_atom_Å": 0.53, "the_cell's_moment_μB": 1, "moment_on_the_guest_μB": 0.99, "highest_filled_orbital": {"eV": 2.14, "percent_on_the_guest": 95}, "lowest_empty_orbital": {"eV": 5.78, "percent_on_the_guest": 0}}}}}, "structure": {"host": {"relaxed_in": "r²SCAN", "relaxed_by": "our DFT code", "cell": {"a": 12.823, "b": 4.867, "c": 5.535, "beta": 103.8}, "sites": [["Ta", "8f", 0.1403, 0.2463, 0.2657], ["O", "4e", 0, 0.1033, 0.25], ["O", "8f", 0.1103, 0.4453, 0.9752], ["O", "8f", 0.2049, 0.0705, 0.6276]], "starting_structure": "a calculated one from the Open Quantum Materials Database"}, "defect_in_r²SCAN": {"supercell_vectors_Å": [[6.411, -7.301, 0.028], [-7.755, -2.434, 5.341], [-5.068, -7.301, -5.397]], "the_16_nearest_atoms_from_the_guest_by_charge_Å": {"+1": [["O", -1.92, -0.77, -0.05], ["O", 0.26, 1.29, -1.61], ["O", 1.42, -1.42, -0.76], ["O", 0.37, 1.97, 1.19], ["O", 0.6, -0.58, 2.24], ["O", 1.75, 1.48, 0.94], ["O", -0.77, -1.39, -2.55], ["O", -0.34, -2.98, 1.19], ["O", -2.55, 1.74, -1.14], ["Ta", -3.44, 0.3, -0.09], ["O", 3.05, -1.06, 1.42], ["Ta", 1.0, -2.15, -2.62], ["Ta", -0.4, -2.16, 2.87], ["Ta", 2.4, 0.26, 2.75], ["O", -3.22, 1.21, 1.52], ["O", -2.15, -1.4, 2.75]], "-1": [["O", 0.03, 0.99, -1.81], ["O", -1.93, -0.91, -0.06], ["O", -0.69, 1.7, 1.16], ["O", 1.23, -1.66, -0.8], ["O", 0.45, -0.82, 2.15], ["O", 2.02, 0.98, 0.71], ["O", -0.97, -1.65, -2.69], ["O", -2.75, 1.51, -1.24], ["Ta", 2.28, 0.08, 2.6], ["O", -0.54, -3.28, 1.13], ["Ta", -3.52, 0.03, -0.14], ["O", 2.93, -1.43, 1.44], ["O", 1.11, 3.33, -0.7], ["Ta", 0.8, -2.38, -2.66], ["Ta", -0.58, -2.38, 2.75], ["O", 2.62, 1.62, -2.05]], "-2": [["O", 0.09, 1.03, -1.88], ["O", -1.98, -0.95, -0.04], ["O", -0.65, 1.78, 1.19], ["O", 1.31, -1.68, -0.79], ["O", 0.51, -0.81, 2.22], ["O", 2.1, 1.01, 0.74], ["O", -0.92, -1.63, -2.67], ["O", -2.69, 1.53, -1.22], ["O", -0.49, -3.24, 1.15], ["Ta", 2.31, 0.11, 2.6], ["Ta", -3.49, 0.05, -0.13], ["O", 2.98, -1.41, 1.46], ["O", 1.16, 3.36, -0.69], ["Ta", 0.86, -2.36, -2.63], ["Ta", -0.52, -2.35, 2.78], ["Ta", 0.78, 2.52, -2.66]]}}}, "notes": {"on all the methods": ["Charges from +1 to −3 were calculated, in a supercell of 70 atoms whose images lie 9.7 Å apart. There, at one mean-value k-point, away from Γ, VASP relaxed 91 defect structures with PBEsol, and then, with r²SCAN, the best at each charge that the defect held. A relaxation stops, often at its first step in the second functional, once it is predicted to gain under 4 meV more in the first or 8 meV in the second (16 after its first step), and that gain is counted. One that runs out of steps may have up to 50 meV left. The size correction (after Kumagai and Oba) uses a static permittivity of 20 to 47 by axis. Of the structures in PBEsol, 28 began from random distortions, at charges of +1, −1 and −2, and eleven of these came to no usable end. Where PBEsol left other forms near the best there, the lowest few were relaxed in r²SCAN too. Last, at +1, 16 in PBEsol began with two of the host's O atoms joined. That stage found no clearly lower state that is counted.", "This Ce has no valence electron left to give once the defect's charge is −1, so at +1 the further holes are on the host's atoms.", "Only the nearest neighbours are listed, so longer bonds may be left out.", "Every value leaves out spin–orbit coupling, which in r²SCAN narrows the host's gap by 0.03 eV (1%).", "The host was relaxed with its symmetry kept. On a coarser k-mesh that both codes took, VASP's gap with the supercell's PAW files differs from our DFT code's in HSE06 by −0.093 eV (−2.0%), and in DD-RSH-CAM by −0.162 eV (−2.9%). The conduction-band bottom is set by our DFT code's gap, so depths below it from VASP's cells would change by as much against VASP's own.", "DD-RSH-CAM's share of exact exchange comes from the electronic permittivity in r²SCAN, and wasn't made self-consistent. Fitted to the screening in the random-phase approximation on r²SCAN's bands, its inverse range is 1.43 Å⁻¹.", "The search can still miss a lower structure. In 91 settled defects of a random sample, twelve further random starting structures at each charge that they held lowered the least energy at some Fermi level by over 0.1 eV in 11, in r²SCAN's first supercell. The median of those falls was 0.4 eV (17% of the gap), and the largest 1.9 eV. Counting unstable charges too, 27 of 424 states fell by over 0.1 eV. This record's values include no such further random structures.", "To scale any error here, 0.1 eV is 2.1% of this crystal's gap in HSE06. The tests and other runs of ours that the methods' notes cite mostly used earlier builds of the programs."], "on r²SCAN": ["Aligned by the mean electrostatic potential, HSE06's valence-band top lies 0.72 eV below r²SCAN's, and its conduction-band bottom 0.39 eV above r²SCAN's, whose gap is 3.63 eV with the supercell's settings. Unless it is said below, a deep level stays put while those edges move, so its depth changes by that edge's shift.", "With r²SCAN, VASP also relaxed the states that are stable or nearly so in a larger supercell, of 168 atoms whose images lie 12.8 Å apart, and corrected them likewise. That changed their energies by +0.08 eV at +1, −0.01 eV at 0 with the hole trapped, −0.01 eV at −1 and +0.04 eV at −2. The results include those changes, while the structures and the relaxation that follows a capture are the first cell's. Any other charge takes the change of the nearest one that was repeated without a trapped carrier. Counting from the valence-band top, the first cell alone gave (+1/−1) at 0.95 eV; (−1/−2) at 3.81 eV.", "Where one more hole or electron leaves the structure and the other spins much as they were, the number of such carriers that are taken to move with their band edge grows by at most one, and beyond the stable charges it doesn't fall. ", "The level (+1/−1) takes more than one electron at once (negative U), and there the charge 0 lies 0.13 eV higher with its hole self-trapped (and its self-interaction taken out).", "At a charge of −1, it has 6 O at 2.06 to 2.36 Å, where Ta had 6 O at 1.84 to 2.15 Å. At a charge of −2, with one unpaired electron and 78% of the atoms' spin on one Ce, it has 6 O at 2.15 to 2.45 Å, where Ta had 6 O at 1.84 to 2.15 Å. At a charge of +1, it has 6 O at 2.07 to 2.48 Å, where Ta had 6 O at 1.84 to 2.15 Å, and lies 0.4 Å off the site, and one O atom has moved 0.8 Å off its site, and two O have formed a bond of 1.48 Å.", "The following capture's numbers are only for information, and aren't settled, since one of its two states is never stable. At a charge of 0 the defect can capture an electron from the conduction-band bottom, which frees 3.97 eV. The atoms then move, by 2.8 amu^½ Å in mass-weighted distance, and give 1.10 eV to phonons, so the emission peaks at 2.87 eV. Of that relaxation, 0.32 eV is the correction for the cell's size, mostly for the ions' polarisation beyond it. The motion and its forces are only those within the cell. By the forces that set off that motion, the phonons' mean energy is 54 meV, and so the Huang–Rhys factor is 20. That makes the band 0.57 eV wide at half its height in the cold, and 0.65 eV at 300 K. The two states' parabolas cross 1.9 eV up, which is the classical barrier to capture without light. Any error in HSE06's gap passes into these energies. This capture is at the level (0/−1), 0.77 eV above the valence-band top and 3.97 eV below the conduction-band bottom. That isn't among the levels above, since the state at a charge of 0 misses being stable by 0.13 eV where it comes nearest. In that state the hole traps itself. 65% of its orbital is on one O, with 16% in all on two more O and 7% on one Ce nearby. The first O's bond to Ta, of 1.88 Å, lengthens by 0.12 Å, and its bond to Ce, of 2.06 Å, lengthens by 0.14 Å.", "Where Ce has a partly filled d or f shell, its levels are less sure, since r²SCAN misplaces such a shell. Spin–orbit coupling is left out, though it is strong in the f shell of Ce.", "With the Fermi level at the valence-band top, the formation energy is 3.38 eV at a charge of 0. By these runs that charge is never stable.", "O₂ is taken as no richer than at 1000 K and 1 bar, and all else is at 0 K. With the Fermi level less than 0.74 eV below the conduction-band bottom its energy is below zero, so it would form until it had pushed the Fermi level back.", "At a charge of −3, where it isn't stable, the last carriers may be the band's own, which only so small a cell holds near the defect. In such a compound of Ta, HSE06's gap may be too wide as well as too narrow, and the levels' depths err with it. The edges' error also passes into the formation energies of charged states, and of those with a shallow or localised carrier.", "The search didn't go past a charge of +1, at which two O are bonded to each other. Such a state can often take a further hole, so a higher charge may be stable.", "The chemical potentials rest on energies at 0 K in r²SCAN, by our DFT code, of the elements, the host and any competing phases, each relaxed within its symmetry and searched for lower magnetic states in small cells. Those phases were picked from lists of known and predicted crystals by earlier calculations and learned potentials' estimates, so one may have been missed. Unmeasured cells that seem to be only the host with a little of the guest weren't counted.", "The potentials depend on a compound of which our lists have no measured structure. If it isn't really so stable, the defect would usually cost less."], "on HSE06": ["Our DFT code then relaxed the perfect cell and five of the defect's structures in HSE06, on the same lattice. The perfect cell's atoms moved by up to 0.04 Å, which gained 0.10 eV, and the defect's structures were given the same moves beforehand. The valence-band top and the gap of 4.75 eV are HSE06's by our DFT code for the crystal's own cell, whose atoms were relaxed likewise, but on a k-mesh and with its symmetry kept. That widened the gap by 0.01 eV.", "At each structure's end our DFT code searched for a lower electronic state, with the net spin free. The atoms were held in that search, so it can miss a state that is lower only once they have moved. At a charge of −3 it found a state 0.68 eV lower, with a net moment of 2.0 μB, which isn't counted, since a carrier is in a band or a wide orbital there, which gains too much by exchange with itself in so small a cell.", "With r²SCAN, VASP also relaxed the states that are stable or nearly so in a larger supercell, of 168 atoms whose images lie 12.8 Å apart, and corrected them likewise. That changed their energies by +0.08 eV at +1, −0.01 eV at 0, −0.01 eV at −1 and +0.04 eV at −2. HSE06 wasn't run in that cell, and its energies at those charges are given the same changes. Any other charge takes the change of the nearest one that was repeated without a trapped carrier. Where its own hole is spread and not trapped, that state takes the change of the one without it.", "As the Fermi level rises through the gap, the defect's charge goes from +1 to −1, then −2. (+1/−1) lies 1.02 eV above the valence-band top and 3.73 eV below the conduction-band bottom. It takes more than one electron at once (negative U), and there the charge 0 lies 0.23 eV higher. (−1/−2) lies 3.70 eV above the valence-band top and 1.05 eV below the conduction-band bottom.", "Counting from the valence-band top, the study from r²SCAN's energies, in HSE06's gap of 4.74 eV on r²SCAN's structure, has (+1/−1) at 0.90 eV; (−1/−2) at 3.85 eV.", "At a charge of −2, with one unpaired electron and 99% of the atoms' spin on one Ce, it has 6 O at 2.17 to 2.49 Å, where Ta had 6 O at 1.83 to 2.15 Å.", "The defect's own relaxation in HSE06 gained 0.04 eV at +1, 0.03 eV at 0, 0.01 eV at −1, 0.07 eV at −2 and 0.04 eV at −3.", "The following capture's numbers are only for information, and aren't settled, since one of its two states isn't counted as stable. At a charge of 0 the defect can capture an electron from the conduction-band bottom, which frees 3.96 eV. Of that relaxation, 0.34 eV is the correction for the cell's size, mostly for the ions' polarisation beyond it. The motion and its forces are only those within the cell. By the forces that set off that motion, the phonons' mean energy is 52 meV, and so the Huang–Rhys factor is 29. That makes the band 0.66 eV wide at half its height in the cold, and 0.75 eV at 300 K. The two states' parabolas cross 1.0 eV up, which is the classical barrier to capture without light. Any error in HSE06's gap passes into these energies. This capture is at the level (0/−1), 0.79 eV above the valence-band top and 3.96 eV below the conduction-band bottom. That isn't among the levels above, since the state at a charge of 0 misses being stable by 0.23 eV where it comes nearest. In that state, with one unpaired electron and 79% of the atoms' spin on one O, it has 6 O at 2.08 to 2.34 Å, where Ta had 6 O at 1.83 to 2.15 Å.", "Where Ce has a partly filled d or f shell, its levels are less sure, since its starting structures and spins come from semilocal functionals, and a hybrid too can misplace such a shell. Spin–orbit coupling is left out, though it is strong in the f shell of Ce.", "In such a compound of Ta, HSE06's gap may be too wide as well as too narrow, and the levels' depths err with it.", "The search didn't go past a charge of +1, at which two O are bonded to each other. Such a state can often take a further hole, so a higher charge may be stable."], "on DD-RSH-CAM": ["Our DFT code then relaxed the perfect cell and five of the defect's structures in DD-RSH-CAM, on the same lattice. The perfect cell's atoms moved by up to 0.07 Å, which gained 0.39 eV, and the defect's structures were given the same moves beforehand. The valence-band top and the gap of 5.64 eV are DD-RSH-CAM's by our DFT code for the crystal's own cell, whose atoms were relaxed likewise, but on a k-mesh and with its symmetry kept. That widened the gap by 0.02 eV. DD-RSH-CAM's share of exact exchange falls from 100% at short range to 19% at long range, which is the inverse of the crystal's electronic permittivity, and is half way between at 0.3 Å. Where a band edge is made of d levels whose shell isn't full, DD-RSH-CAM's gap can be far too wide: by 1 to 3 eV in the monoxides from MnO to NiO (Liu et al., 2020, J. Phys.: Condens. Matter 32, 015502). In our tests it is 0.7 eV too wide in TiO₂, whose shell is empty, and in LiCoO₂, whose cobalt has no moment, it is 6.5 eV where HSE06 gives 4.2.", "At each structure's end our DFT code searched for a lower electronic state, with the net spin free. The atoms were held in that search, so it can miss a state that is lower only once they have moved. For the states that count it found none more than 0.03 eV lower.", "With r²SCAN, VASP also relaxed the states that are stable or nearly so in a larger supercell, of 168 atoms whose images lie 12.8 Å apart, and corrected them likewise. That changed their energies by +0.08 eV at +1, −0.01 eV at 0, −0.01 eV at −1 and +0.04 eV at −2. DD-RSH-CAM wasn't run in that cell, and its energies at those charges are given the same changes. Any other charge takes the change of the nearest one that was repeated without a trapped carrier. Where its own hole is spread and not trapped, that state takes the change of the one without it.", "As the Fermi level rises through the gap, the defect's charge goes from +1 to −1, then −2. (+1/−1) lies 1.67 eV above the valence-band top and 3.97 eV below the conduction-band bottom. It takes more than one electron at once, but there the charge 0 lies 0.04 eV higher, so near that a negative U isn't shown. (−1/−2) lies 4.42 eV above the valence-band top and 1.23 eV below the conduction-band bottom.", "Counting from the valence-band top, the study from r²SCAN's energies, in HSE06's gap of 4.7 eV, has (+1/−1) at 0.90 eV; (−1/−2) at 3.85 eV. That puts (+1/−1) 3.84 eV and (−1/−2) 0.89 eV below HSE06's conduction-band bottom.", "At a charge of −1, it has 6 O at 2.03 to 2.37 Å, where Ta had 6 O at 1.82 to 2.14 Å. At a charge of −2, with one unpaired electron and 99% of the atoms' spin on one Ce, it has 6 O at 2.17 to 2.52 Å, where Ta had 6 O at 1.82 to 2.14 Å.", "In DD-RSH-CAM some of the charge is in a band at a charge of −3, so that state is left out.", "The defect's own relaxation in DD-RSH-CAM gained 0.07 eV at +1, 0.07 eV at 0, 0.02 eV at −1 and 0.12 eV at −2.", "The following capture's numbers are only for information, and aren't settled, since one of its two states isn't counted as stable. At a charge of 0 the defect can capture an electron from the conduction-band bottom, which frees 4.01 eV. The atoms then move, by 3.7 amu^½ Å in mass-weighted distance, and give 1.73 eV to phonons, so the emission peaks at 2.28 eV. Of that relaxation, 0.35 eV is the correction for the cell's size, mostly for the ions' polarisation beyond it. The motion and its forces are only those within the cell. By the forces that set off that motion, the phonons' mean energy is 52 meV, and so the Huang–Rhys factor is 33. That makes the band 0.71 eV wide at half its height in the cold, and 0.81 eV at 300 K. The two states' parabolas cross 0.75 eV up, which is the classical barrier to capture without light. Any error in DD-RSH-CAM's gap passes into these energies. This capture is at the level (0/−1), 1.63 eV above the valence-band top and 4.01 eV below the conduction-band bottom. That isn't among the levels above, since the state at a charge of 0 misses being stable by 0.04 eV where it comes nearest. In that state, with one unpaired electron and 83% of the atoms' spin on one O, it has 6 O at 2.07 to 2.36 Å, where Ta had 6 O at 1.82 to 2.14 Å.", "Where Ce has a partly filled d or f shell, its levels are less sure, since its starting structures and spins come from semilocal functionals, and a hybrid too can misplace such a shell. Spin–orbit coupling is left out, though it is strong in the f shell of Ce."]}, "run_times": ["HSE06 single point, with a search for lower states, in our DFT code, 2 runs (70 atoms): 367 to 444 s each on 8 vCPUs (AMD EPYC, Intel Xeon).", "HSE06 relaxation, with a search for lower states, in our DFT code (70 atoms): 16 s on one H200.", "HSE06 band edges of the host in our DFT code (14 atoms): 24 s on 16 vCPUs (AMD EPYC).", "HSE06 relaxation of the host's own cell in our DFT code (14 atoms): 191 s on 8 vCPUs (Intel Xeon).", "HSE06 band edges of the host in our DFT code (14 atoms): 157 s on 8 vCPUs (Intel Xeon).", "HSE06 relaxation, with a search for lower states, in our DFT code, 5 runs (70 atoms): 1,571 to 2,561 s each on 8 vCPUs (AMD EPYC, Intel Xeon).", "DD-RSH-CAM single point, with a search for lower states, in our DFT code, 2 runs (70 atoms): 620 to 782 s each on 8 vCPUs (AMD EPYC, Intel Xeon).", "DD-RSH-CAM relaxation, with a search for lower states, in our DFT code, 6 runs (70 atoms): 625 to 14,049 s each on 8 vCPUs (AMD EPYC, Intel Xeon).", "DD-RSH-CAM band edges of the host in our DFT code (14 atoms): 86 s on 16 vCPUs (AMD EPYC).", "DD-RSH-CAM relaxation of the host's own cell in our DFT code (14 atoms): 487 s on 8 vCPUs (Intel Xeon).", "DD-RSH-CAM band edges of the host in our DFT code (14 atoms): 159 s on 8 vCPUs (AMD EPYC).", "HSE06 single point of a reference in our DFT code, 2 runs (1 atoms): 25 to 27 s each on 8 vCPUs (AMD EPYC).", "r²SCAN single point, with a search for lower states, in our DFT code, 4 runs (70 atoms): 41 to 181 s each on 8 vCPUs (AMD EPYC, Intel Xeon).", "r²SCAN single point of a reference in our DFT code, 2 runs (1 atoms): 3 to 4 s each on 8 vCPUs (AMD EPYC).", "G₀W₀ of the host in our DFT code (14 atoms): 18 s on 16 vCPUs (AMD EPYC).", "G₀W₀ of a doped supercell in our DFT code (70 atoms): 64 s on 16 vCPUs (Intel Xeon)."]}